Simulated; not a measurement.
{"formula": "Sc4CoSn", "space_group": "C2/c", "property": "altermagnetism and spin splitting", "method": {"name": "r²SCAN", "program": "dft", "known_error": "Its classing of a given order agreed with a second analysis for all 137 antiferromagnets in our tests, so it is as sure as the calculated order and structure."}, "notes": ["The values leave out spin–orbit coupling.", "The remaining notes are on the crystal's structure and ground state.", "r²SCAN puts the magnetic metals Cr, Fe and Co too low in energy beside many of their compounds, so one that has been made can seem unstable, most of all where that element is among its competing phases.", "r²SCAN can give a metal moments that are too large, or that the real one lacks, and can choose the wrong order."], "caution": "The crystal's structure or ground state is in some doubt; see the notes after the results.", "values": {"is_altermagnet": false, "largest_spin_moment_within_a_sphere_μB": 0.43}, "structure": {"cell": {"a": 8.22, "b": 12.472, "c": 5.525, "beta": 111.72}, "sites": [["Sc", "8f", 0.1089, 0.1647, 0.0607], ["Sc", "8f", 0.2223, 0.4282, 0.3561], ["Co", "4e", 0, 0.0008, 0.25], ["Sn", "4e", 0, 0.6298, 0.25]], "relaxed_in": "r²SCAN", "starting_structure": "a calculated one from the Alexandria database"}, "ground_state": {"method": "r²SCAN", "program": "dft", "energy_above_hull_meV_per_atom": 49, "magnetic_order": "antiferromagnetic", "kind_of_order_is_decided_in_this_method": false}, "notes_on_the_results": {"notes": ["In the calculated order, spins are parallel out to 5.52 Å, and opposed in all of the Co–Co pairs at 7.40 Å and in all at 7.43 Å. The real crystal's pattern can be another.", "It isn't an altermagnet, since a translation takes one spin's atoms to the other's, which makes the two spins' bands the same at every k-point. None of the orders that were searched is one.", "The remaining notes are on the crystal's structure and ground state.", "The magnetic order is undecided, since the lowest states are too close to rank with confidence."]}}